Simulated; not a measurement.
{"formula": "ScAl", "space_group": "Pm-3m", "property": "Bader charges", "method": {"name": "r²SCAN, with Bader's analysis of the density", "program": "our DFT code", "known_error": "In our tests on over 100 crystals, our DFT code's and VASP's mean charges of an element differed by 0.01 e in the median, and by about 0.3 e at most, in perchlorates, where our DFT code's match a calculation with all the electrons."}, "notes": ["A Bader charge is not an oxidation state: in a salt it's usually smaller, and in an alloy it also counts how the atoms share the space.", "Our own script averages the atoms' charges, and gives any maximum of the density on a bond between two like atoms of a non-metal or metalloid to those atoms.", "Electrons between the atoms, as in an electride, count as an atom's unless the density has a maximum there.", "The remaining notes are on the crystal's structure and ground state.", "A real form can lie above another if it is made at high pressure or temperature. DFT can also misrank two forms, as r²SCAN puts rutile above anatase, and hcp Co above bcc."], "caution": "The crystal's structure or ground state is in some doubt; see the notes after the results.", "structure": {"cell": {"a": 3.37}, "sites": [["Sc", "1a", 0, 0, 0], ["Al", "1b", 0.5, 0.5, 0.5]], "relaxed_in": "r²SCAN", "starting_structure": "a calculated one from the Materials Project"}, "values": {"mean_charges_e": {"Sc": 1.28, "Al": -1.28}, "mean_basin_volumes_Å3": {"Sc": 12.6, "Al": 25.7}}, "ground_state": {"method": "r²SCAN", "program": "our DFT code", "energy_above_hull_meV_per_atom": 7, "magnetic_order": "none"}, "notes_on_the_results": {"notes": ["The remaining notes are on the crystal's structure and ground state.", "The crystal lies 7 meV per atom above another structure of this formula, one from OQMD in space group Pbam."]}, "run_times": {"this_property": ["Our DFT code, r²SCAN single point with Bader charges (2 atoms, 5,488 k-points): 2 s on 4 vCPUs (AMD EPYC)."]}}